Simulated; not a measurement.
{"material": "amorphous SiO₂/largely crystalline HfO₂ with an oxide layer of 75% Mg and 25% Sc", "family": "dipole layers between amorphous silica and largely crystalline hafnia", "design": {"dopant": "Mg", "codopant": "Sc", "share": 25}, "added_cations_1e14_per_cm2": {"Mg": 5.44, "Sc": 1.81}, "method": "Learned potentials made this structure. NEP89 quenched the two films, and PET-MAD relaxed them, and then, with every mass set to 25 u, melted the middle of the stack at 5000 K, held it at 3200 K for 4.5 ps, cooled it to 1400 K in 9 ps and then to 100 K, and relaxed it. r²SCAN at 500 eV (PAW, Γ point, dipole correction) then relaxed it for up to 12 steps, towards 0.12 eV/Å. Atoms tagged 0 stayed where the potentials put them, and those tagged 2 moved as one body. The undoped stacks' and crystalline oxides' values were calculated beforehand in the DFT code, with the same PAW files. A threshold shift is the vacuum step of a blank, which is the same stack with a layer of HfO₂, less this stack's.", "check_against_measurements": "This method missed its check: for six elements, differences between mean shifts were 0.32 V off, where 0.25 was allowed and predicting no change gives 0.44. That supports a large change's direction, and not its size. The other quantities are unchecked. Measured with Sc alone, in other stacks: −0.05 V for a whole film of its oxide, with fixed charge taken out (Adachi et al., ECS Transactions 11(4), 157, 2007).", "limits": "There is no silicon channel, gate metal or fixed charge, and the layer was put at the interface by hand. The potentials have no explicit long-range electrostatics. PET-MAD's energies favour large dipoles more than r²SCAN's do, so it probably exaggerates differences between layers. The slab's free faces can set its gap. The melt's height is fixed by an assumed volume for each oxide, which the added thickness mostly repeats.", "note": "This is one small glass. Its step scatters from glass to glass by 0.6 to 1.2 V, depending on the layer, so only the mean of many is a prediction. A state's shares are as the DFT code divides it among the atoms, and another division would give other shares.", "zero_of_the_shifts": "The blank only adds HfO₂ to HfO₂, which should shift nothing, yet its vacuum step lies 0.26 ± 0.05 V from that of the stack with no layer, for an unknown cause. So the zero of these shifts is unsure by about that much, and those from the blank were mostly more negative than the measured ones.", "threshold_shift_of_all_cells_V": {"mean": -0.385, "standard_error": 0.079, "cells": 128, "mean_from_the_stack_with_no_layer": -0.121}, "r2SCAN": {"vacuum_step_hafnia_less_silica_eV": -0.519, "slab_gap_eV": 4.318, "highest_filled_state_shares": {"O": 0.95, "Si": 0.0, "Hf": 0.05, "Mg": 0.0, "Sc": 0.0}, "lowest_empty_state_shares": {"O": 0.54, "Si": 0.22, "Hf": 0.04, "Mg": 0.04, "Sc": 0.15}, "threshold_shift_V": -0.447, "largest_force_left_eV_per_angstrom": 0.107, "dopants": {"Mg": {"effective_coordination_number": 3.94, "oxygen_bond_angstrom": 1.978, "share_of_its_oxygens_on_Si": 0.81, "share_of_its_oxygens_on_Hf": 0.25}, "Sc": {"effective_coordination_number": 4.89, "oxygen_bond_angstrom": 2.078, "share_of_its_oxygens_on_Si": 0.4, "share_of_its_oxygens_on_Hf": 0.6}}, "Si_O_Si_bridges": 36, "oxygens_on_one_Si": 24, "O_O_bonds": 0}, "HSE06_on_that_structure": {"vacuum_step_hafnia_less_silica_eV": -0.605, "slab_gap_eV": 5.33}, "structure_from_the_learned_potentials": {"cell_angstrom": [10.5, 10.5, 28.0], "elements": "O Si Si Si O O O Si O O O O O O O Si O O Si Si O O Si O O Si O O Si O Si O Si O Si O O O Si O O O O O Si Si O O O Si O O O O Si O O Si O O O O O Si O Si O Si Si Si O O O O Hf O O O Hf Hf O Hf O Hf Hf O O Hf O O O O Hf O O O O Hf Hf O O O Hf O O Hf O O O O Hf O Hf Hf O O Hf Hf Hf O O O O O O O O O Hf O O Hf Hf Hf Hf O O O O Hf O O O O O Mg Mg Mg O O O O O Sc O Mg Mg Mg O O Sc", "tags": "00010101100101010011101101110001011110000001000010010101011110101100010112121211111222221212111212222222112122211212121121221211112122121122211111111111111111111", "positions_angstrom": [[7.743, 0.365, 5.512], [9.655, 6.299, 8.131], [7.18, 1.645, 6.387], [9.709, 6.648, 11.348], [1.966, 5.513, 5.714], [2.712, 3.928, 9.643], [10.245, 7.582, 7.346], [4.037, 7.183, 10.955], [3.212, 10.194, 11.256], [6.762, 8.245, 5.318], [7.498, 1.3, 7.965], [9.637, 1.662, 10.277], [8.402, 5.485, 7.48], [5.118, 8.235, 11.434], [0.429, 5.288, 8.053], [0.779, 8.511, 15.643], [3.124, 0.401, 6.739], [3.268, 7.054, 7.477], [2.215, 9.35, 10.282], [6.18, 9.987, 14.109], [8.735, 5.888, 12.419], [9.973, 4.476, 5.761], [10.029, 3.648, 15.842], [8.746, 4.046, 14.948], [5.882, 6.712, 7.305], [2.015, 5.579, 12.472], [8.805, 0.312, 12.369], [6.982, 10.087, 10.095], [1.796, 0.036, 7.609], [5.55, 1.588, 6.188], [4.544, 6.226, 8.063], [2.547, 7.823, 10.596], [3.195, 3.532, 8.155], [9.371, 6.562, 9.728], [2.944, 3.051, 10.963], [3.312, 1.603, 14.112], [2.275, 3.916, 12.243], [1.057, 1.199, 8.503], [6.973, 10.341, 8.514], [4.412, 6.795, 5.178], [4.245, 4.676, 7.681], [9.366, 8.758, 5.327], [4.045, 2.17, 8.264], [10.019, 2.708, 12.628], [7.913, 9.271, 5.907], [8.308, 4.665, 6.083], [7.144, 5.593, 5.28], [2.264, 9.379, 8.654], [3.43, 0.103, 19.201], [2.872, 6.86, 5.899], [5.365, 10.351, 8.156], [0.795, 3.055, 15.026], [7.734, 9.245, 7.556], [4.618, 6.395, 9.652], [6.051, 6.814, 5.693], [1.704, 1.94, 10.984], [7.751, 3.126, 6.057], [8.945, 1.781, 11.77], [0.735, 10.038, 10.58], [2.116, 8.929, 14.777], [1.694, 5.679, 14.017], [1.903, 3.441, 7.143], [7.641, 6.482, 15.531], [0.908, 4.65, 6.62], [4.367, 2.5, 11.289], [4.161, 8.446, 15.864], [0.64, 10.018, 6.638], [0.274, 8.526, 6.146], [4.538, 0.976, 7.306], [0.62, 1.105, 10.059], [1.712, 7.989, 5.509], [7.642, 2.726, 11.874], [7.865, 9.32, 17.436], [2.083, 5.746, 21.0], [0.083, 2.152, 18.608], [10.056, 2.251, 20.794], [10.037, 8.468, 14.611], [2.084, 9.247, 21.003], [3.771, 2.096, 18.76], [4.414, 5.872, 18.676], [7.217, 8.872, 13.595], [0.372, 5.957, 18.342], [3.387, 9.418, 16.925], [3.55, 9.246, 22.401], [6.214, 0.503, 21.299], [7.329, 2.254, 21.001], [4.801, 5.752, 20.816], [6.214, 7.5, 21.299], [0.74, 6.068, 11.587], [4.844, 0.5, 22.773], [3.648, 3.959, 15.918], [7.66, 4.003, 22.817], [9.537, 9.345, 18.57], [4.56, 3.934, 19.006], [0.41, 4.085, 19.191], [7.326, 9.252, 21.004], [2.474, 5.581, 18.004], [3.549, 2.245, 22.401], [8.806, 2.251, 22.381], [10.099, 7.501, 22.748], [7.658, 0.504, 22.816], [10.055, 5.75, 20.794], [3.548, 5.746, 22.398], [4.801, 9.251, 20.817], [5.913, 3.436, 14.244], [2.097, 9.262, 18.478], [2.401, 7.495, 22.817], [5.977, 5.653, 17.382], [2.402, 3.996, 22.816], [4.845, 7.497, 22.774], [0.97, 0.496, 21.282], [0.437, 9.486, 17.001], [2.355, 5.509, 15.914], [0.97, 3.996, 21.279], [6.768, 2.856, 16.808], [2.401, 0.495, 22.822], [7.128, 0.984, 17.355], [8.806, 5.75, 22.381], [4.664, 2.397, 15.447], [1.986, 2.245, 18.018], [10.1, 3.998, 22.749], [9.093, 7.13, 18.203], [10.097, 0.5, 22.749], [4.845, 3.999, 22.775], [3.524, 7.839, 18.943], [4.802, 2.253, 20.818], [3.783, 6.897, 15.724], [5.672, 0.387, 12.819], [4.984, 9.27, 18.649], [4.742, 1.374, 17.174], [2.084, 2.244, 21.003], [7.256, 7.3, 17.298], [0.969, 7.497, 21.279], [8.805, 9.25, 22.381], [1.376, 2.294, 13.371], [7.328, 5.751, 21.002], [0.832, 7.791, 19.187], [0.217, 4.933, 16.565], [7.66, 7.5, 22.816], [6.214, 4.002, 21.3], [10.055, 9.25, 20.794], [0.733, 0.215, 19.199], [1.134, 7.183, 16.511], [8.856, 0.806, 18.534], [4.68, 9.256, 14.503], [8.596, 4.082, 13.014], [5.842, 2.404, 12.513], [5.151, 10.136, 11.01], [1.147, 0.371, 13.265], [6.171, 0.424, 19.091], [5.568, 8.466, 16.766], [9.446, 8.184, 11.822], [3.496, 6.106, 12.064], [6.852, 4.531, 15.761], [6.102, 7.561, 19.172], [7.778, 9.271, 11.69], [8.472, 7.367, 13.993], [10.233, 9.599, 12.962], [9.59, 2.566, 16.939], [6.541, 0.47, 15.357], [3.04, 10.182, 13.45]]}, "structure_after_r2SCAN": {"cell_angstrom": [10.5, 10.5, 28.0], "elements": "O Si Si Si O O O Si O O O O O O O Si O O Si Si O O Si O O Si O O Si O Si O Si O Si O O O Si O O O O O Si Si O O O Si O O O O Si O O Si O O O O O Si O Si O Si Si Si O O O O Hf O O O Hf Hf O Hf O Hf Hf O O Hf O O O O Hf O O O O Hf Hf O O O Hf O O Hf O O O O Hf O Hf Hf O O Hf Hf Hf O O O O O O O O O Hf O O Hf Hf Hf Hf O O O O Hf O O O O O Mg Mg Mg O O O O O Sc O Mg Mg Mg O O Sc", "tags": "00010101100101010011101101110001011110000001000010010101011110101100010112121211111222221212111212222222112122211212121121221211112122121122211111111111111111111", "positions_angstrom": [[7.743, 0.365, 5.512], [9.655, 6.299, 8.131], [7.18, 1.645, 6.387], [9.686, 6.591, 11.32], [1.966, 5.513, 5.714], [2.69, 3.894, 9.643], [10.245, 7.582, 7.346], [3.974, 7.138, 10.948], [3.161, 10.143, 11.242], [6.762, 8.245, 5.318], [7.498, 1.3, 7.965], [9.592, 1.583, 10.241], [8.402, 5.485, 7.48], [5.053, 8.197, 11.412], [0.429, 5.288, 8.053], [0.711, 8.37, 15.6], [3.124, 0.401, 6.739], [3.268, 7.054, 7.477], [2.17, 9.307, 10.269], [6.081, 9.828, 14.045], [8.697, 5.818, 12.359], [9.973, 4.476, 5.761], [9.932, 3.551, 15.757], [8.663, 3.937, 14.841], [5.882, 6.712, 7.305], [1.956, 5.495, 12.44], [8.76, 0.227, 12.349], [6.968, 10.053, 10.084], [1.796, 0.036, 7.609], [5.55, 1.588, 6.188], [4.544, 6.226, 8.063], [2.488, 7.774, 10.565], [3.195, 3.532, 8.155], [9.337, 6.544, 9.706], [2.907, 2.985, 10.944], [3.263, 1.5, 14.033], [2.253, 3.84, 12.231], [1.057, 1.199, 8.503], [6.973, 10.341, 8.514], [4.412, 6.795, 5.178], [4.245, 4.676, 7.681], [9.366, 8.758, 5.327], [4.045, 2.17, 8.264], [9.982, 2.613, 12.591], [7.913, 9.271, 5.907], [8.308, 4.665, 6.083], [7.144, 5.593, 5.28], [2.264, 9.379, 8.654], [3.219, -0.05, 19.117], [2.872, 6.86, 5.899], [5.365, 10.351, 8.156], [0.745, 2.982, 14.99], [7.734, 9.245, 7.556], [4.589, 6.362, 9.652], [6.051, 6.814, 5.693], [1.663, 1.88, 10.977], [7.751, 3.126, 6.057], [8.906, 1.691, 11.739], [0.689, 9.984, 10.533], [2.073, 8.781, 14.744], [1.568, 5.594, 13.968], [1.903, 3.441, 7.143], [7.5, 6.362, 15.442], [0.908, 4.65, 6.62], [4.325, 2.402, 11.238], [3.969, 8.304, 15.769], [0.64, 10.018, 6.638], [0.274, 8.526, 6.146], [4.538, 0.976, 7.306], [0.587, 1.054, 10.043], [1.712, 7.989, 5.509], [7.598, 2.626, 11.804], [7.638, 9.156, 17.418], [1.788, 5.571, 20.923], [-0.1, 1.999, 18.524], [9.761, 2.076, 20.716], [9.987, 8.308, 14.552], [1.789, 9.071, 20.926], [3.616, 1.924, 18.682], [4.276, 5.676, 18.591], [7.155, 8.743, 13.538], [0.216, 5.801, 18.269], [3.23, 9.262, 16.881], [3.255, 9.07, 22.323], [5.919, 0.327, 21.221], [7.034, 2.078, 20.924], [4.506, 5.576, 20.739], [5.919, 7.325, 21.221], [0.705, 5.975, 11.518], [4.55, 0.324, 22.696], [3.568, 3.818, 15.856], [7.365, 3.827, 22.74], [9.347, 9.176, 18.488], [4.536, 3.747, 18.953], [0.188, 3.93, 19.103], [7.032, 9.077, 20.926], [2.338, 5.368, 17.94], [3.254, 2.07, 22.323], [8.511, 2.075, 22.304], [9.804, 7.326, 22.67], [7.363, 0.328, 22.739], [9.76, 5.574, 20.716], [3.253, 5.57, 22.321], [4.506, 9.076, 20.74], [5.832, 3.349, 14.14], [1.9, 9.089, 18.415], [2.106, 7.32, 22.739], [5.848, 5.472, 17.276], [2.107, 3.82, 22.739], [4.55, 7.322, 22.696], [0.675, 0.32, 21.204], [0.282, 9.346, 16.916], [2.239, 5.342, 15.856], [0.674, 3.82, 21.201], [6.582, 2.667, 16.635], [2.106, 0.32, 22.744], [6.925, 0.794, 17.298], [8.511, 5.574, 22.303], [4.629, 2.288, 15.392], [1.817, 2.107, 17.979], [9.805, 3.822, 22.672], [8.925, 6.97, 18.065], [9.802, 0.325, 22.672], [4.55, 3.824, 22.697], [3.308, 7.656, 18.861], [4.507, 2.077, 20.74], [3.65, 6.732, 15.638], [5.626, 0.271, 12.77], [4.77, 9.081, 18.567], [4.571, 1.216, 17.085], [1.789, 2.069, 20.925], [7.068, 7.138, 17.209], [0.674, 7.321, 21.201], [8.51, 9.075, 22.304], [1.342, 2.197, 13.35], [7.033, 5.576, 20.924], [0.594, 7.641, 19.115], [0.071, 4.866, 16.465], [7.364, 7.325, 22.738], [5.919, 3.826, 21.222], [9.76, 9.075, 20.716], [0.502, 0.042, 19.122], [1.086, 7.071, 16.495], [8.672, 0.66, 18.394], [4.577, 9.107, 14.422], [8.545, 4.002, 12.917], [5.804, 2.294, 12.459], [5.102, 10.085, 10.964], [1.086, 0.274, 13.249], [5.93, 0.257, 19.023], [5.383, 8.304, 16.679], [9.438, 8.125, 11.784], [3.428, 6.063, 12.053], [6.759, 4.399, 15.656], [5.863, 7.349, 19.085], [7.743, 9.186, 11.661], [8.403, 7.231, 13.956], [10.16, 9.516, 12.983], [9.474, 2.482, 16.85], [6.429, 0.294, 15.298], [2.972, 10.089, 13.403]]}, "run_times": ["melt and quench of 2 cells with the learned potential PET-MAD, 64 runs (161 atoms): 1,972 to 5,791 s each on 4 vCPUs (AMD EPYC, Intel Xeon).", "r²SCAN relaxation, 128 runs (161 atoms): 85 to 767 s each on 16 vCPUs (AMD EPYC, Intel Xeon).", "HSE06 single point, 4 runs (161 atoms): 411 to 1,130 s each on 16 vCPUs (AMD EPYC, Intel Xeon)."]}